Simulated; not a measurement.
{"formula": "LaMg9Ag2", "space_group": "I4_1/amd", "property": "relaxed structure and formation energy", "method": {"name": "r²SCAN", "program": "dft", "known_error": "On alloys and other crystals with few anions or none in our tests, it missed measured formation enthalpies by 0.05 eV per atom and volumes by 1.5% on average. Its competing phases and elements may have used any of our builds. Put on one zero, their energies agreed within 0.13 meV per atom in nine of ten, but about one magnetic run in fifty ended in another state."}, "notes": ["A learned potential took the relaxation's first steps, and DFT finished it. No distortion of lower symmetry was looked for, except any that an order of spins or orbitals brings, so the crystal may be unstable against one.", "The hull is built from a list of measured and predicted phases of these elements, in the same method. Most of those were relaxed by a learned potential and then loosely by DFT, which in a few left the potential's cell as it was.", "In our tests the cohesive energies of 22 transition metals missed by 0.4 eV per atom on average, and a compound carries its elements' errors in proportion.", "The states at the Fermi level are averaged over about 0.1 eV.", "A label such as Mg1 counts that element's sites, in the structure's order.", "The formation energy is relative to double hcp La, hcp Mg and fcc Ag.", "Our list of phases has no other structure of this formula, so none was compared."], "values": {"formation_energy_eV_per_atom": -0.148, "energy_above_hull_meV_per_atom": 0, "cohesive_energy_eV_per_atom": 2.24, "band_gap_eV": 0.0, "states_at_fermi_level_per_eV_per_atom": 0.41, "unenhanced_sommerfeld_coefficient_mJ_per_K2_per_mol_of_atoms": 0.97, "density_g_per_cm3": 3.5, "volume_Å3_per_atom": 22.69, "magnetic_order": "none", "dimensions_of_bonding": 3, "is_polar": false, "nearest_neighbours_Å": {"Mg–Ag": 2.87, "La–Mg": 3.67}, "neighbours": {"La": "18 Mg (8 at 3.67, 2 at 3.81 and 8 at 3.90 Å) and 4 Ag at 4.13 Å", "Mg1": "4 Ag at 3.14 Å, 8 Mg at 3.15 Å and 2 La at 3.81 Å", "Mg2": "2 Ag at 2.87 and 2.88 Å, 8 Mg at 2.92 to 3.21 Å and 2 La at 3.67 and 3.90 Å", "Ag": "10 Mg (4 at 2.87, 4 at 2.88 and 2 at 3.14 Å) and 2 La at 4.13 Å"}, "lowest_mixture_of_other_formulas": [{"formula": "LaMg9Ag3", "space_group": "C2/m", "share_of_atoms": 0.696, "formation_energy_eV_per_atom": -0.167, "structure_is_from": "Alexandria"}, {"formula": "La2Mg17", "space_group": "P6_3/mmc", "share_of_atoms": 0.226, "formation_energy_eV_per_atom": -0.093, "structure_is_from": "the Materials Project"}, {"formula": "LaMg11Ag", "space_group": "C2/m", "share_of_atoms": 0.077, "formation_energy_eV_per_atom": -0.108, "structure_is_from": "Alexandria"}], "energy_above_that_mixture_meV_per_atom": -2}, "structure": {"origin_choice": 2, "cell": {"a": 11.956, "c": 7.618}, "sites": [["La", "4a", 0, 0.75, 0.125], ["Mg", "4b", 0, 0.25, 0.375], ["Mg", "32i", 0.1222, 0.0498, 0.1855], ["Ag", "8d", 0, 0, 0.5]], "relaxed_in": "r²SCAN", "before_relaxation": {"source": "a calculated one from the Alexandria database", "space_group": "I4_1/amd", "origin_choice": 2, "cell": {"a": 12.004, "c": 7.638}, "sites": [["La", "4a", 0, 0.75, 0.125], ["Mg", "4b", 0, 0.25, 0.375], ["Mg", "32i", 0.122, 0.0499, 0.1835], ["Ag", "8d", 0, 0, 0.5]]}}, "notes_on_the_results": {"notes": ["The relaxed crystal is itself among the listed phases, one from Alexandria.", "No lower state came from starting with parallel or opposed spins."]}, "run_times": {"relaxation_and_ground_state": ["The learned potential PET-MAD, first guess at the structure, which DFT may not use (24 atoms): 10 s on 4 vCPUs (Intel Xeon).", "r²SCAN single point, 2 runs (24 atoms): 27 s (81 k-points, light settings) and 37 s (3×3×3 k-mesh, spin-polarised) on 4 vCPUs (Intel Xeon).", "r²SCAN single point, 6 runs: from 8 s (24 atoms, 6×6×6 k-mesh, light settings) to 82 s (48 atoms, 108 k-points, spin-polarised, light settings) on 16 vCPUs, summing to 2.6 min.", "r²SCAN relaxation (24 atoms, 96 k-points, 4 steps): 15 s on 16 vCPUs (AMD EPYC).", "r²SCAN single point with band energies (24 atoms, 96 k-points, bands at 51 k-points): 30 s on 16 vCPUs (Intel Xeon).", "Together these used 59 vCPU-minutes."]}}